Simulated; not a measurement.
{"formula": "Cm(SO4)Cl", "space_group": "P2_1/c", "property": "electric field gradients and quadrupole couplings", "method": {"name": "r²SCAN", "program": "dft", "known_error": "In our tests on 74 crystals, none a known magnet or with a U, 83 quadrupole couplings lay typically 10% from the measured ones, but small ones can be far off, and in four salts with nearly degenerate d orbitals Fe's Mössbauer splittings were mostly 1.6 to 3 times too large."}, "notes": ["The gradients are for atoms at rest. Vzz is the tensor's principal value of largest size. A coupling is the size of eQVzz/h, for the isotope's tabulated quadrupole moment Q (Stone, IAEA, INDC(NDS)-0833, 2021). A site's number counts its element's sites in the structure's order.", "Spin–orbit coupling is left out, which can move the gradients at and beside Cm. In our tests it moved some heavy elements' by next to nothing, and Bi's in Bi₂Se₃ by over half.", "The gradients are those of the magnetic state, whose order, uneven filling of the orbitals or slight distortion can give a site a gradient or an asymmetry that the structure's symmetry forbids. Where it makes a site's atoms differ, the largest is given. An NQR line leaves out the hyperfine field of that order, which would split it.", "The remaining notes are on the crystal's structure and ground state.", "Nearly all the compounds of Cm from which the hull is built are copies of like elements' compounds, so a missing competing phase is likelier than usual.", "The gap in r²SCAN is typically 20 to 30% too narrow, by our tests.", "With spin–orbit coupling a gap in r²SCAN is usually too narrow, so it needn't be nearer the real one than the gap without.", "r²SCAN can choose the wrong magnetic order, or give one to a crystal that really has none."], "caution": "Some of these results are doubtful; see the notes after them.", "structure": {"cell": {"a": 6.625, "b": 8.01, "c": 8.553, "beta": 114.02}, "sites": [["Cm", "4e", 0.1128, 0.1937, 0.223], ["S", "4e", 0.2796, 0.5817, 0.0687], ["Cl", "4e", 0.2299, 0.0385, 0.971], ["O", "4e", 0.1315, 0.6865, 0.1189], ["O", "4e", 0.1731, 0.5809, 0.8754], ["O", "4e", 0.2911, 0.0912, 0.6277], ["O", "4e", 0.4988, 0.6555, 0.1266]], "relaxed_in": "r²SCAN", "starting_structure": "a guess, made by putting other elements into another crystal's structure, with its cell estimated from like compounds, by learned potentials and a fit to DFT's volumes"}, "values": {"sites": {"Cm": {"Vzz_1e21_V_per_m2": null}, "S": {"Vzz_1e21_V_per_m2": -1.46, "asymmetry": 0.98, "isotope": "33S", "quadrupole_coupling_size_MHz": 2.44, "highest_NQR_line_MHz": 1.4}, "Cl": {"Vzz_1e21_V_per_m2": -4.41, "asymmetry": 0.46, "Vzz_axis": "at 61° to its shortest bond (to Cm)", "isotope": "35Cl", "quadrupole_coupling_size_MHz": 8.7, "highest_NQR_line_MHz": 4.5}, "O1": {"Vzz_1e21_V_per_m2": 13.7, "asymmetry": 0.26, "isotope": "17O", "quadrupole_coupling_size_MHz": 8.49, "highest_NQR_line_MHz": 2.51}, "O2": {"Vzz_1e21_V_per_m2": 13.5, "asymmetry": 0.32, "isotope": "17O", "quadrupole_coupling_size_MHz": 8.33, "highest_NQR_line_MHz": 2.45}, "O3": {"Vzz_1e21_V_per_m2": 13.7, "asymmetry": 0.13, "isotope": "17O", "quadrupole_coupling_size_MHz": 8.47, "highest_NQR_line_MHz": 2.53}, "O4": {"Vzz_1e21_V_per_m2": 14.0, "asymmetry": 0.07, "isotope": "17O", "quadrupole_coupling_size_MHz": 8.68, "highest_NQR_line_MHz": 2.6}}}, "ground_state": {"method": "r²SCAN", "program": "dft", "energy_above_hull_meV_per_atom": 0, "magnetic_order": "antiferromagnetic", "kind_of_order_is_decided_in_this_method": false}, "notes_on_the_results": {"notes": ["In 10²¹ V/m², Vzz comes out as +31.0 (asymmetry 0.31) at Cm. That isn't given as a value, since the f shell may be partly filled, and this calculation can't be relied on for which of its orbitals are filled.", "By Löwdin's projections, Cl's p orbital along the axis of Vzz holds 1.85 electrons, and the two across it 1.78 each on average. These counts move charge from anions to cations, so they compare only between sites with like neighbours, and to about 0.03 electron. In our tests an imbalance of under 0.2 electron followed the gradient poorly.", "Where the asymmetry is near 1, Vzz's sign and axis say little.", "The remaining notes are on the crystal's structure and ground state.", "The magnetic order is undecided, since the lowest states are too close to rank with confidence.", "The gap depends on the order: in r²SCAN and on the same k-points, another state, with a net moment of 3.5 μB per formula unit, has a gap that is 0.13 eV narrower."]}, "run_times": {"this_property": ["r²SCAN single point with electric field gradients (28 atoms, 96 k-points, spin-polarised): 83 s on 16 vCPUs (Intel Xeon).", "r²SCAN single point (28 atoms, 96 k-points, spin-polarised): 2.2 min on 16 vCPUs (Intel Xeon).", "Together these used 57 vCPU-minutes."]}}